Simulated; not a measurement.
{"formula": "NbO2", "space_group": "I4_1/a", "property": "effective masses", "method": {"name": "r²SCAN without spin–orbit coupling or phonons, as the bare bands' conductivity masses, averaged over each edge's carriers at 300 K", "program": "The DFT code and BoltzTraP2 26.3.1"}, "notes": ["A carrier's mass is the harmonic mean over directions.", "The distance to the next band is the least at one k-point, among the states within 0.1 eV of the edge.", "Coordinates of k are in the reciprocal axes of the conventional cell."], "caution": "Some of these results are doubtful; see the notes after them.", "values": {"electron_mass_mₑ": 3.0, "electron_masses_by_direction_mₑ": {"in the ab plane": 2.5, "along c": 4.9}, "electron_density_of_states_mass_mₑ": 5.1, "effective_density_of_conduction_states_at_300_K_per_cm3": 2.8e+20, "conduction_bottom_at": "Γ", "distance_to_the_next_conduction_band_eV": 0.0, "hole_mass_mₑ": 6.5, "hole_masses_by_direction_mₑ": {"in the ab plane": 13, "along c": 3.2}, "hole_density_of_states_mass_mₑ": 7.8, "effective_density_of_valence_states_at_300_K_per_cm3": 5.5e+20, "valence_top_at": "near k = (0, 0, 0.52)", "distance_to_the_next_valence_band_eV": 0.0}, "measured": ["Measured: electron mass 13 m_e."], "structure": {"origin_choice": 2, "cell": {"a": 13.728, "c": 5.99}, "sites": [["Nb", "16f", 0.1139, 0.1244, 0.4736], ["Nb", "16f", 0.1251, 0.3845, 0.2206], ["O", "16f", 0.0127, 0.3742, 0.9897], ["O", "16f", 0.0259, 0.3757, 0.5032], ["O", "16f", 0.1251, 0.0129, 0.2572], ["O", "16f", 0.125, 0.0238, 0.7486]], "relaxed_in": "r²SCAN", "starting_structure": "a measured one from the Crystallography Open Database"}, "ground_state": {"method": "r²SCAN", "program": "dft", "energy_above_hull_meV_per_atom": 0, "magnetic_order": "none"}, "notes_on_the_results": {"notes": ["HSE06 puts the conduction bottom at zone-boundary point k = (1, 0, 0), so the electrons' masses may differ from these.", "The gap of these bands, 0.71 eV, is well under HSE06's with spin–orbit coupling, 1.49, so their edges may be other states than the real ones, or have other shapes.", "The remaining notes are on the crystal's structure and ground state.", "At its size, the gap in r²SCAN is typically 20 to 40% too narrow, by our tests, and can be under half the real one."], "on_the_method": {"known_error": "We have no test on bands as narrow as its holes', whose masses depend strongly on the functional, and whose real carriers often hop as small polarons."}}, "run_times": {"this_property": ["r²SCAN single point with band energies, 7 runs (48 atoms, 48 k-points): from 9 s (bands at 1 k-point) to 4.7 min (bands at 320 k-points) on 16 vCPUs, summing to 15 min.", "BoltzTraP2, band interpolation and Boltzmann transport (48 atoms, 16 bands, 583 irreducible k-points): 17 s on 4 vCPUs (Intel Xeon).", "Together these used 4.0 vCPU-hours."]}}